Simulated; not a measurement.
{"molecule": "P(NMe2)3", "what": "The cross section and rate for the ionisation of tris(dimethylamino)phosphine by electrons, with its polarisability, in the gas", "formula": "C6H18N3P", "ligands": {"NMe2": "dimethylamido"}, "about": "Each species is calculated as one molecule in vacuum, in its lowest form found. Molecules are chosen to fill series, and some have never been made.", "series": ["The ions of M(NMe2)3, in the gas", "The ions of PX3, in the gas", "The ions of PH₃₋ₙ(NMe2)ₙ, in the gas", "The ions of P(NMe2)ₙ, in the gas"], "method": {"structure": "The lowest form found of the neutral, a singlet, from starts that the learned potential OrbMol-v2 proposed. It was relaxed in ωB97X-D3(BJ), in PySCF.", "cross_section": "The binary-encounter-Bethe (BEB) model of Kim and Rudd (Phys. Rev. A 50, 3954), a formula with no fitted constant, on the binding and kinetic energies of Hartree–Fock orbitals from PySCF 2.15.1. Those are in def2-TZVP. The level with the largest share (94%) of the orbital that ωB97X-D3(BJ)'s ion lacks is moved to ωB97M-V's vertical ionisation energy, as is any that lies above that, and the others keep Hartree–Fock's energies, which are often too deep. The rates depend strongly on those levels, so they're rougher than the peak. It's the total over all the ions that a collision gives, but leaves out excitation followed by autoionisation. Orbitals of like energies are listed together. Atoms beyond Ne have that basis uncontracted, and SBKJC core potentials, after Huo and Kim (Chem. Phys. Lett. 319, 576). Ionisation from those cores is left out.", "on_G₀W₀'s_levels": "The same sum, on ωB97X-D3(BJ)'s orbitals in that basis, with their binding energies from PySCF's G₀W₀ (density-fitted, by analytic continuation), and with no level moved. Each estimates a band of the photoelectron spectrum, without spin–orbit coupling, though beyond about 20 eV a real band often breaks up into satellites. Levels that DFT puts deeper than 40 eV only keep DFT's energies, and are marked so. A level's make-up is Löwdin's, in the free atoms' orbitals.", "dipole_and_polarisability": "ωB97M-V without its VV10 term, in PySCF, with all electrons in x2c-TZVPPall and diffuse functions. The polarisability is the electronic part alone, from the dipole in small static fields."}, "checks_against_measurements": ["On 13 measured peak cross sections of main-group molecules (etchants, CO2 and halides of Si, Ga, Ge and Sn), BEB on Hartree–Fock's levels is off by a mean of 1.54 Å² (20.6%), and it misses the limits that were set beforehand (20% in values, 50% in their differences, and 85% of those with the right sign). Its mean signed error is -9.8%, and its largest is 3.71 Å². Its differences between related molecules are 38% off, and 10 of the 11 that are clearly not zero have the right sign. On those 13, BEB on G₀W₀'s levels is off by 22.7%, and misses the limits too. On 7 more (alcohols, oxides of nitrogen and C2H2), which are too few to judge, the two are off by 12.5% and 20.6%, or 16.1% and 19.5% with a rough value for SiMe4.", "The rates, and the cross sections away from the peak, aren't checked.", "On 240 measured photoelectron bands up to 20 eV, of 50 small closed-shell molecules with no metal (matched in order), G₀W₀ is off by a mean of 0.24 eV (1.6%) and at most 1.0 eV, which passes the limit of 3% that was set beforehand. On 58 measured first bands of closed shells, many with heavy atoms, G₀W₀ is off by a mean of 0.15 eV (1.3%) and at most 0.5 eV, which passes the limit of 3% that was set beforehand. Radicals' aren't checked.", "On 16 measured polarisabilities (of hydrides, halides, three metallocenes and OsO4), ωB97M-V is off by a mean of 0.31 Å³ (3.6%), which passes the limit of 6% that was set beforehand, as do its trends. It had no case like this one, so this counts as unchecked."], "vertical_ionisation_energy_eV": {"ωB97M-V": 7.56, "PBE0-D3(BJ)": 7.34, "r²SCAN-D4": 7.12, "B2GP-PLYP-D3(BJ)": 7.5, "CCSD(T)": 7.6}, "Hartree–Fock_orbitals_[binding_eV,kinetic_eV,electrons]": [[8.5, 32.2, 2, "moved to the ionisation energy"], [9.1, 45.0, 2], [10.2, 40.8, 2], [11.3, 34.1, 2], [13.1, 37.2, 2], [13.6, 34.6, 4], [13.9, 33.0, 4], [14.5, 27.8, 4], [14.8, 27.0, 2], [15.2, 27.2, 2], [15.7, 35.7, 2], [16.0, 30.6, 2], [16.3, 32.9, 2], [16.8, 29.3, 4], [17.3, 26.5, 2], [17.7, 31.4, 2], [17.9, 27.4, 2], [19.7, 33.7, 2], [22.8, 38.6, 4], [25.0, 30.2, 2], [25.8, 36.8, 6], [32.3, 47.5, 4], [33.7, 41.7, 2], [306.0, 436.0, 12], [422.8, 601.8, 6]], "BEB_cross_section_Å²": {"8 eV": 0.109, "10 eV": 0.745, "12 eV": 1.74, "15 eV": 3.73, "20 eV": 9.09, "30 eV": 17.5, "50 eV": 24.7, "70 eV": 26.3, "100 eV": 25.7, "200 eV": 20.4, "500 eV": 12.0, "1000 eV": 7.24}, "its_peak": {"eV": 75, "Å²": 26.4}, "BEB_rate_coefficient_for_Maxwellian_electrons_m³_per_s": {"kT = 2 eV": {"value": 9.9e-16, "with_the_methods'_highest_and_lowest_ionisation_energies": [9.7e-16, 1.2e-15]}, "kT = 3 eV": {"value": 6.2e-15, "with_the_methods'_highest_and_lowest_ionisation_energies": [6.2e-15, 7e-15]}, "kT = 5 eV": {"value": 3.6e-14, "with_the_methods'_highest_and_lowest_ionisation_energies": [3.5e-14, 3.8e-14]}, "kT = 10 eV": {"value": 1.8e-13, "with_the_methods'_highest_and_lowest_ionisation_energies": [1.8e-13, 1.8e-13]}}, "on_G₀W₀'s_levels": {"G₀W₀_levels_[binding_eV,kinetic_eV,electrons,make-up]": [[7.8, 36.0, 2, "44% N 2p, 28% P 3p"], [8.1, 46.2, 2, "75% N 2p"], [9.2, 41.5, 2, "62% N 2p"], [10.2, 33.0, 2, "35% N 2p, 29% P 3p"], [12.2, 37.8, 2, "33% N 2p, 31% C 2p"], [12.7, 34.8, 4, "49% C 2p, 32% H 1s"], [12.9, 34.1, 2, "48% C 2p, 32% H 1s"], [13.2, 33.0, 2, "53% C 2p, 34% H 1s"], [13.7, 28.5, 4, "59% C 2p, 38% H 1s"], [14.1, 27.6, 4, "55% C 2p, 35% H 1s"], [14.5, 36.8, 2, "49% C 2p, 29% N 2p"], [14.8, 30.8, 2, "54% C 2p, 26% H 1s"], [15.2, 31.6, 4, "50% C 2p, 24% N 2p"], [15.7, 28.3, 4, "46% C 2p, 24% N 2p"], [16.3, 27.9, 2, "41% C 2p, 30% N 2p"], [16.3, 32.0, 2, "38% C 2p, 31% N 2p"], [17.9, 35.2, 2, "30% C 2p, 24% H 1s"], [20.3, 39.8, 4, "30% H 1s, 25% C 2s"], [22.0, 30.1, 2, "32% N 2p, 25% C 2s"], [22.8, 37.9, 6, "47% C 2s, 31% H 1s"], [27.5, 48.2, 4, "46% N 2s, 24% C 2s"], [28.5, 41.6, 2, "45% N 2s"], [280.0, 435.5, 12, "99% C 1s", "DFT's"], [391.8, 601.4, 6, "100% N 1s", "DFT's"]], "BEB_cross_section_Å²": {"8 eV": 0.0456, "10 eV": 0.959, "12 eV": 2.22, "15 eV": 4.98, "20 eV": 11.5, "30 eV": 20.9, "50 eV": 28.5, "70 eV": 30.0, "100 eV": 29.0, "200 eV": 22.8, "500 eV": 13.2, "1000 eV": 7.99}, "its_peak": {"eV": 72, "Å²": 30.0}, "BEB_rate_coefficient_for_Maxwellian_electrons_m³_per_s": {"kT = 2 eV": 1.3e-15, "kT = 3 eV": 7.9e-15, "kT = 5 eV": 4.5e-14, "kT = 10 eV": 2.2e-13}, "agreement": "Its first level, at 7.79 eV, is 3% above ωB97M-V's vertical ionisation energy. Its peak is 14% above that on Hartree–Fock's levels, and its rate at kT = 3 eV is 28% above theirs."}, "in_ωB97M-V": {"dipole_moment_D": 1.09, "mean_polarisability_Å³": 19.3}, "atoms_in_ωB97X-D3(BJ)_Å": "P 0.000 0.000 0.000; C -2.059 -1.019 1.374; N -1.384 0.225 1.020; C -1.109 1.016 2.215; H -2.291 -1.600 0.473; H -3.004 -0.786 1.891; H -1.451 -1.657 2.047; H -0.450 0.487 2.933; H -2.058 1.241 2.729; H -0.626 1.964 1.945; C -2.013 -0.221 -1.913; N -0.793 -0.721 -1.311; C -0.004 -1.569 -2.183; H -1.812 0.429 -2.787; H -2.586 0.353 -1.173; H -2.641 -1.062 -2.258; H -0.581 -2.460 -2.488; H 0.314 -1.043 -3.105; H 0.899 -1.907 -1.653; C 1.659 1.990 -0.715; N 0.306 1.631 -0.338; C -0.701 2.588 -0.753; H 1.778 2.090 -1.812; H 1.948 2.954 -0.258; H 2.359 1.218 -0.363; H -1.685 2.283 -0.375; H -0.758 2.684 -1.855; H -0.469 3.588 -0.342", "run_times": ["ωB97X-D3(BJ) relaxations of a neutral species, with its vibrations, and its single points in four functionals and with spin–orbit coupling, and its ions at that structure, its Hartree–Fock orbitals and its dipole in small fields, in PySCF (28 atoms): 1,269 s on 16 vCPUs (AMD EPYC).", "ωB97X-D3(BJ) single points of a neutral and its cation, with the neutral's Hartree–Fock orbitals and G0W0 levels, in PySCF (28 atoms): 357 s on 16 vCPUs (Intel Xeon)."]}